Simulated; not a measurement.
{"formula": "BiMoO4", "space_group": "Pnc2", "property": "electronic permittivity and Born charges", "method": {"name": "HSE06 perturbation theory, with the ions held, on the structure from r²SCAN+U (U = 2.7 eV on Mo), in its magnetic order and averaged over that order's domains", "program": "dft", "known_error": "In our tests of HSE06 on 15 magnetic insulators, beside four in which it gave no value or didn't finish, the electronic permittivity was typically 6% from the measured one, and no crystal's mean error was much over 10%, except in two compounds of Eu, whose values were 20 and 51% too high, but no tested crystal had a moment on a 4d or 5d metal."}, "notes": ["The indices and the reflectance, at normal incidence, hold well below the gap and above the vibrations, and the polarisability is by Clausius and Mossotti's relation. A single permittivity is a mean over directions, and the single index and the reflectance follow from the mean electronic permittivity. The principal indices are listed lowest first, and the birefringence is their spread.", "Tensors have x along a and y in the plane of a and b, and a Born tensor is that of the atom at its site's listed position, with a row for each direction of the field. An element's sites are numbered in the structure's order.", "The structure's stability wasn't tested in HSE06.", "The values leave out spin–orbit coupling.", "The remaining notes are on the crystal's structure and ground state.", "The gap in r²SCAN+U may be too narrow, but a U on Mo or W can also open a gap in a crystal that is really a metal.", "r²SCAN+U can choose the wrong magnetic order, or give one to a crystal that really has none.", "A U can give moments to a compound with one d electron that really has none, as it does the metal SrVO₃, and VO₂, whose ions really pair."], "caution": "Some of these results are doubtful; see the notes after them.", "values": {"electronic_permittivity": 6.82, "refractive_index": 2.61, "principal_refractive_indices": [2.482, 2.599, 2.748], "birefringence": 0.266, "reflectance_below_the_gap": 0.199, "electronic_polarisability_Å3_per_formula_unit": 12.4, "electronic_permittivity_tensor": [[7.55, 0, 0], [0, 6.76, 0], [0, 0, 6.16]], "born_charges_e": [{"site": "Bi", "mean": 5.5, "tensor": [[5.87, 0.88, 0], [-0.09, 5.7, 0], [0, 0, 4.92]]}, {"site": "Mo", "mean": 6.5, "tensor": [[7.44, -0.25, 0], [0.01, 6.12, 0], [0, 0, 5.95]]}, {"site": "O1", "mean": -3.07, "tensor": [[-4.02, 1.6, -1.35], [1.52, -2.78, -0.29], [-1.04, -0.31, -2.4]]}, {"site": "O2", "mean": -2.93, "tensor": [[-2.64, 1.08, 0.58], [1.18, -3.13, -0.96], [0.76, -1.12, -3.03]]}]}, "structure": {"cell": {"a": 5.202, "b": 5.437, "c": 5.565}, "sites": [["Bi", "2a", 0, 0, 0], ["Mo", "2b", 0.5, 0, 0.442], ["O", "4c", 0.2126, 0.1602, 0.3287], ["O", "4c", 0.3231, 0.7165, 0.1565]], "relaxed_in": "r²SCAN+U (U = 2.7 eV on Mo)", "starting_structure": "a calculated one from the Alexandria database"}, "ground_state": {"method": "r²SCAN+U", "program": "dft", "energy_above_hull_meV_per_atom": 75, "magnetic_order": "antiferromagnetic"}, "notes_on_the_results": {"notes": ["Where the gap without exact exchange is narrow or closed, as it is here, HSE06's electronic permittivity can be far off. In our test on PbS, as HSE06 relaxed it, it was 24% too low.", "The remaining notes are on the crystal's structure and ground state.", "In its magnetic order, a distortion strains the crystal by up to 0.2% and shifts atoms by up to 0.01 Å, which is averaged out in the structure that is given."]}, "run_times": {"this_property": ["HSE06 single point (24 atoms, 24 k-points, spin-polarised): 3.6 min on 16 vCPUs (AMD EPYC).", "HSE06 DFPT permittivity and Born charges with their ground state (24 atoms, 24 k-points, further k-points of its own for the field's response, spin-polarised): 6.5 min on 32 vCPUs (AMD EPYC).", "Together these used 4.4 vCPU-hours."]}}